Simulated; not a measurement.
{"formula": "KNa2BO3", "space_group": "Pmmn", "property": "spin–orbit splittings at the band edges", "method": {"name": "r²SCAN with spin–orbit coupling", "program": "dft", "known_error": "In our tests on 11 semiconductors with no atom heavier than tellurium, r²SCAN's split-off energies were typically 5% under the measured ones (in Carrier and Wei, arXiv:cond-mat/0403409), while its gaps are usually too narrow, and its spin splittings have had only one test against measurement (Sakano et al., arXiv:1205.3005)."}, "notes": ["The bands, and so the gap, were made self-consistent with spin–orbit coupling, with no atom moved.", "The crystal has an inversion, which with time reversal keeps every level twofold, so no band's spins are split.", "Coordinates of k are in the reciprocal axes of the conventional cell.", "The remaining notes are on the crystal's structure and ground state.", "The gap in r²SCAN is typically 20 to 30% too narrow, by our tests."], "values": {"r²SCAN_gap_without_the_coupling_eV": 3.64, "r²SCAN_gap_with_the_coupling_eV": 3.64, "valence_top_at": "zone-boundary point k = (0, 0, 0.5)", "conduction_bottom_at": "Γ", "valence_spin_splitting_meV": 0, "valence_spin_splitting_coefficient_α_eV_Å": 0, "conduction_spin_splitting_meV": 0, "conduction_spin_splitting_coefficient_α_eV_Å": 0}, "structure": {"origin_choice": 2, "cell": {"a": 5.581, "b": 5.983, "c": 5.55}, "sites": [["K", "2a", 0.25, 0.25, 0.0779], ["Na", "4e", 0.25, 0.5208, 0.6255], ["B", "2b", 0.25, 0.75, 0.2041], ["O", "2b", 0.25, 0.75, 0.9558], ["O", "4f", 0.5371, 0.25, 0.6648]], "relaxed_in": "r²SCAN", "starting_structure": "a measured one from the Crystallography Open Database"}, "ground_state": {"method": "r²SCAN", "program": "dft", "energy_above_hull_meV_per_atom": 0, "magnetic_order": "none"}, "notes_on_the_results": {"notes": ["Without the coupling, neither edge is a threefold level that lies clear of the other bands, so no split-off energy is given."]}, "run_times": {"this_property": ["r²SCAN+SOC single point with band energies (14 atoms, 54 k-points, with a search for the band edges over many further k-points): 9 s on 16 vCPUs (AMD EPYC)."]}}